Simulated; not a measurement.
{"formula": "Pt", "space_group": "I4/mmm", "property": "plasma frequency and Fermi velocity", "method": {"name": "r²SCAN", "program": "Our DFT code and BoltzTraP2 26.3.1", "known_error": "In our tests on 28 metals, its plasma frequencies missed the measured ones by 13% in the median and were mostly too high, most of all in the magnets Fe and FeSn, at 1.7 and 2.6 times the measured."}, "notes": ["BoltzTraP2 interpolated the bands from 2418 irreducible k-points. The sums over the Fermi surface are at 300 K, without spin–orbit coupling. The plasma frequency is Drude's, unscreened. All electrons are taken to have one mean free path λ, which isn't calculated. Correlations that make electrons heavier are left out."], "caution": "The crystal's structure or ground state is in some doubt; see the notes after the results.", "structure": {"cell": {"a": 8.2, "c": 3.873}, "sites": [["Pt", "8h", 0.34, 0.34, 0], ["Pt", "8i", 0.3249, 0, 0]], "relaxed_in": "r²SCAN", "starting_structure": "a calculated one from the Alexandria database"}, "values": {"plasma_frequency_eV": 5.96, "rms_fermi_velocity_1e5_m_per_s": 4.83, "resistivity_times_mean_free_path_1e-16_ohm_m2": 7.19, "lowest_plasma_frequency_eV": 5.84, "highest_plasma_frequency_eV": 6.21, "resistivity_times_mean_free_path_along_best_axis_1e-16_ohm_m2": 6.79, "resistivity_times_mean_free_path_along_worst_axis_1e-16_ohm_m2": 7.4}, "measured": ["Measured on Pt (Fm-3m): plasma energy 5.1 eV.", "Measured on Pt (Fm-3m): plasma energy 6.6 eV (300 K, infrared Drude fit).", "Measured on Pt (Fm-3m): plasma energy 5.15 eV (Drude fit by eye to infrared optical constants)."], "ground_state": {"method": "r²SCAN", "program": "our DFT code", "energy_above_hull_meV_per_atom": 79, "magnetic_order": "none"}, "repeats": [{"of": "a sum over the Fermi surface", "report": ["Fermi surface at 300 K, on the structure that our DFT code relaxed, by BoltzTraP2 on VASP's bands in r²SCAN without spin–orbit coupling.", "The plasma frequency is 5.83 eV in the ab plane and 6.21 along c, with a root mean square of 5.96. The root-mean-square velocity is 4.82 × 10⁵ m/s. On its own k-mesh and at 300 K, this sum has 0.95 states per eV and atom at the Fermi level.", "With one mean free path for all electrons, the resistivity times that path is 7.40 × 10⁻¹⁶ Ω m² in the ab plane and 6.79 along c, with a harmonic mean of 7.19.", "Each run chooses its own uniform k-mesh, which here has 31,944 points, so part of any difference from another run may be the mesh's."], "run_times": {"this_calculation": ["BoltzTraP2, band interpolation and Boltzmann transport, 5 runs (8 atoms): from 8 s (9 bands, 357 irreducible k-points) to 46 s (10 bands, 2,418 irreducible k-points) on 4 vCPUs, summing to 88 s."]}}], "notes_on_the_results": {"notes": ["The plasma frequency is 5.84 eV in the ab plane and 6.21 along c, with a root mean square of 5.96. On their own k-mesh, these sums have 0.95 states per eV and atom at the Fermi level.", "The resistivity times λ is 7.40 × 10⁻¹⁶ Ω m² in the ab plane and 6.79 along c, with a harmonic mean of 7.19.", "The remaining notes are on the crystal's structure and ground state.", "Another structure of this formula, a measured one (COD 4334349) in space group Fm-3m, lies 78 meV per atom below the crystal."]}, "run_times": {"this_property": ["Our DFT code, r²SCAN single point with band energies, 2 runs (8 atoms, 320 k-points): 28 s (bands at 78 k-points) and 40 s (bands at 159 k-points) on 4 vCPUs (Intel Xeon).", "Our DFT code, r²SCAN single point with band energies, 9 runs (8 atoms, 320 k-points): from 7 s (bands at 357 k-points) to 24 s (bands at 320 k-points) on 16 vCPUs, summing to 2.5 min.", "BoltzTraP2, band interpolation and Boltzmann transport, 5 runs (8 atoms): from 8 s (10 bands, 159 irreducible k-points) to 55 s (10 bands, 2,418 irreducible k-points) on 4 vCPUs (AMD EPYC), summing to 1.8 min.", "Together these used 51 vCPU-minutes."]}}